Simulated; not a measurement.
{"material": "amorphous Al₇₆Hf₁₅Si₉ oxide", "nominal_atomic_percent": {"Al": 29.01, "Hf": 5.73, "O": 61.83, "Si": 3.44}, "how_its_cells_were_made": "The learned potential PET-MAD-S 1.6 cooled 6 melts of about 99 atoms (starting temperature 3000 to 3500 K) at 67 to 78 K/ps, with its pressure corrected to DFT's, to 45% of their starting temperature, and then to 300 K in a few ps. VASP, in r²SCAN+rVV10 without spin, then relaxed each glass's atoms and volume at 0 K. Springs kept the hot anions from pairing. So fast a quench leaves more disorder than a real glass has, and the composition may really crystallise or unmix.", "cell": "Number 6 of 6. One cell's values scatter about the glass's.", "atoms_in_the_cell": {"Al": 30, "Hf": 6, "O": 63, "Si": 3}, "structure": {"method": "A learned potential's quench, last relaxed in r²SCAN+rVV10 by our DFT code.", "cubic_cell_side_angstrom": 10.549, "positions_angstrom": {"Al": [[2.51, 1.19, 9.85], [7.01, 3.42, 7.6], [2.43, 5.39, 2.39], [6.58, 9.72, 9.76], [2.5, 8.72, 0.01], [10.27, 8.72, 1.23], [8.41, 9.1, 5.13], [3.06, 7.24, 5.58], [9.42, 4.77, 8.77], [8.18, 2.1, 10.11], [8.98, 5.95, 0.87], [5.22, 6.64, 3.27], [0.08, 6.93, 3.67], [2.96, 3.95, 5.2], [0.21, 1.49, 1.42], [0.69, 7.04, 9.48], [1.02, 2.98, 6.92], [2.54, 8.53, 3.02], [8.77, 1.53, 5.43], [5.21, 9.5, 1.66], [2.84, 0.12, 4.93], [5.34, 9.45, 4.34], [6.36, 0.54, 6.56], [8.73, 10.05, 8.17], [6.07, 6.63, 0.31], [5.2, 1.9, 0.48], [0.24, 3.78, 3.75], [10.44, 9.85, 3.59], [2.68, 2.36, 2.52], [6.9, 4.33, 1.48]], "Hf": [[5.8, 5.61, 6.11], [8.05, 4.58, 4.19], [0.63, 5.85, 6.32], [5.34, 2.17, 3.92], [3.89, 9.69, 7.6], [4.19, 3.22, 7.94]], "O": [[4.58, 0.19, 5.9], [1.58, 10.08, 3.8], [5.67, 4.55, 7.91], [2.99, 4.56, 8.8], [9.63, 2.28, 0.45], [0.03, 1.58, 6.45], [4.77, 6.11, 9.9], [1.07, 3.86, 5.3], [9.71, 5.73, 4.78], [5.62, 0.21, 0.41], [4.04, 2.06, 9.65], [4.55, 6.63, 4.94], [6.74, 6.05, 4.31], [9.27, 0.07, 4.62], [6.62, 3.47, 3.07], [2.76, 2.78, 6.64], [7.95, 0.41, 9.6], [2.77, 4.83, 0.8], [2.09, 10.45, 6.6], [6.0, 8.4, 0.33], [7.91, 8.57, 8.95], [1.44, 1.63, 8.5], [5.75, 5.72, 1.84], [2.92, 4.04, 3.39], [3.31, 6.85, 2.79], [3.56, 7.93, 7.12], [2.42, 7.0, 9.98], [1.36, 7.3, 4.93], [3.21, 1.65, 4.12], [2.93, 10.01, 9.41], [5.34, 0.2, 3.13], [0.7, 7.08, 7.79], [8.34, 3.33, 8.77], [5.65, 8.32, 2.97], [9.01, 7.59, 1.27], [4.76, 3.74, 5.38], [8.15, 0.65, 6.95], [7.47, 5.54, 0.04], [10.21, 5.69, 10.12], [5.78, 9.98, 8.14], [0.17, 4.28, 7.69], [3.35, 9.16, 1.49], [7.47, 4.24, 6.12], [0.7, 8.62, 10.35], [8.59, 4.81, 2.17], [0.85, 2.48, 2.75], [8.81, 8.49, 6.71], [9.5, 8.32, 3.95], [3.56, 8.96, 4.52], [10.17, 10.38, 1.88], [6.73, 9.49, 5.37], [6.5, 7.15, 7.12], [4.37, 2.37, 1.92], [0.9, 8.04, 2.41], [1.94, 1.36, 0.91], [8.72, 6.1, 7.91], [2.66, 5.52, 6.13], [6.9, 1.63, 5.09], [0.7, 5.37, 2.86], [9.3, 2.95, 4.41], [10.45, 10.05, 8.21], [6.71, 2.83, 0.38], [5.93, 2.04, 7.58]], "Si": [[0.81, 0.51, 7.44], [7.95, 7.49, 7.68], [3.3, 5.56, 10.02]]}}, "density": {"method": "The volume that VASP's r²SCAN+rVV10 gave after the learned potential's quench.", "known_error": "It was 4% from the measured density (root mean square) in 45 oxide glasses and dense films.", "g_per_cm3": 4.21}, "thermal_conductivity": {"method": "Calculated by the harmonic theory of Allen and Feldman, in r²SCAN+rVV10 without spin, by our plane-wave PAW DFT code. That relaxed the cell's atoms again at its volume, to 0.003 eV/Å, and found its force constants by perturbation theory, at 500 eV and Γ. They were interpolated to 4×4×4 wavevectors, with the long-ranged forces of the Born charges. A mode's diffusivity sums its couplings to the others by the heat flux, and we gave that sum's delta function a Gaussian's standard deviation of 1.4 meV, which is four spacings of the lower half of the modes. The modes have Bose–Einstein statistics, and the structure is frozen at every temperature. Anharmonicity, the long free paths of sound waves, any electrons' heat and a film's interfaces are left out.", "known_error": "It usually reads low, and it failed its check on films. For about 55 bulk oxide glasses at room temperature, it gave a median 0.8 of the measured value, and 0.65 to 1.1 for eight in ten. About a quarter of those were measured as diffusivities, which we multiplied by our own heat capacities. For 19 oxide and nitride films the median was 0.8 too, but that range was 0.5 to 1.6, and it predicted the changes between one laboratory's films no better than assuming none. In–Zn and In–Ga–Zn oxides read 0.45 to 0.75, and no oxide of Hf or Zr could be checked. Other temperatures are nearly unchecked, and the cold values can be much lower still, as Si₃N₄'s was at 100 K.", "at_300_k_w_per_m_k": 1.07, "along_x_y_and_z_at_300_k_w_per_m_k": [1.11, 1.09, 1.0], "by_temperature_w_per_m_k": {"100 K": 0.403, "150 K": 0.637, "200 K": 0.822, "250 K": 0.963, "300 K": 1.07, "400 K": 1.2, "500 K": 1.28, "600 K": 1.33}}, "dielectric_response": {"method": "Perturbation theory in r²SCAN+rVV10 by our DFT code, on a shifted 2×2×2 mesh, with the ions' part from the harmonic modes at Γ. One soft mode can dominate that part in a cell.", "known_error": "These weren't themselves checked against measurements. In 356 oxide cells both constants were a median 2% above those of a method in VASP, whose static constant erred by about 25% against measured oxides. That one was 1.6 to 1.8 times too high for five of nine films with much La or Zr, and only 0.4 to 0.6 of the four highest measured constants, those of Nb₂O₅, SrTa₂O₆, LaLuO₃ and a bismuth borate.", "electronic_dielectric_constant": 2.96, "static_dielectric_constant": 9.14, "mean_born_charges_e": {"Al": 2.81, "Hf": 4.37, "O": -1.91, "Si": 3.21}}, "run_times": ["r²SCAN+rVV10 relaxation, perturbation theory with a field and Allen–Feldman sums in our DFT code (102 atoms): 461 s on 16 vCPUs (AMD EPYC)."]}